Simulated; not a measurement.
{"formula": "In2MoO6", "space_group": "P4_2/mnm", "property": "band gap under pressure", "method": {"name": "r²SCAN, from cells of slightly less and more volume with the shape and atoms relaxed, at 0 K", "program": "dft", "known_error": "In our tests of r²SCAN on nine mostly stiff crystals without moments, the gap's dE/d ln V was on average 1.0 eV from the measured one and its dE/dP 7 meV per GPa, though a soft crystal's error per GPa can be many times that."}, "notes": ["The remaining notes are on the crystal's structure and ground state.", "The gap in r²SCAN is typically 20 to 30% too narrow, by our tests."], "structure": {"cell": {"a": 4.815, "c": 9.549}, "sites": [["In", "4e", 0, 0, 0.3354], ["Mo", "2a", 0, 0, 0], ["O", "4f", 0.2827, 0.2827, 0], ["O", "8j", 0.3118, 0.3118, 0.3505]], "relaxed_in": "r²SCAN", "starting_structure": "a calculated one from the Alexandria database"}, "values": {"gap_slope_with_pressure_meV_per_GPa": 11.2, "gap_slope_with_log_volume_eV": -2.1, "least_direct_gap_slope_with_log_volume_eV": -2.1, "hydrostatic_bulk_modulus_GPa": 188}, "ground_state": {"method": "r²SCAN", "program": "dft", "energy_above_hull_meV_per_atom": 79, "band_gap_eV": 1.34, "magnetic_order": "none"}, "notes_on_the_results": {"notes": ["With 2% less and more volume (steps of 0.02 in ln V), and the shape and atoms relaxed, the pressure changes by +3.94 and −3.56 GPa, which is a bulk modulus of 188 GPa. Each 1% of volume changes a by 0.39% and c by 0.21%.", "The r²SCAN gap changes by +42 meV when squeezed and by −41 meV when stretched, so dE/d ln V is −2.10 eV and dE/dP is 11.2 meV per GPa.", "The gap stays direct, so the least direct gap has nearly the same slope."]}, "run_times": {"this_property": ["r²SCAN relaxation in a fixed cell, 5 runs (18 atoms, 192 k-points): from 8 s (1 step) to 13 s (4 steps) on 16 vCPUs (AMD EPYC), summing to 52 s.", "r²SCAN single point with band energies, 3 runs (18 atoms, 75 k-points): from 13 s (bands at 22 k-points) to 15 s (bands at 30 k-points) on 4 vCPUs (AMD EPYC), summing to 42 s.", "Together these used 17 vCPU-minutes."]}}